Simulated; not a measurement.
{"formula": "Eu(ClO4)3", "space_group": "P6_3/m", "property": "effective masses", "method": {"name": "r²SCAN without spin–orbit coupling or phonons, as the bare bands' conductivity masses, averaged over each edge's carriers at 300 K", "program": "The DFT code and BoltzTraP2 26.3.1", "known_error": "We have no test on magnets or on bands as narrow as its electrons' and holes', whose masses depend strongly on the functional, and whose real carriers often hop as small polarons."}, "notes": ["A carrier's mass is the harmonic mean over directions.", "The distance to the next band is the least at one k-point, among the states within 0.1 eV of the edge.", "The masses are averaged over magnetic domains.", "A density-of-states mass is that of one band with both spins which would hold as many carriers.", "Spin–orbit coupling on its heavy atoms can change the masses markedly.", "The moments are held in their order, which a real crystal may have lost at 300 K. Another order, even of nearly the same energy, can halve or double a heavy mass.", "Values are capped at 50 mₑ. A heavier mass is only rough, and the interpolation's noise can make it far too light.", "The remaining notes are on the crystal's structure and ground state.", "r²SCAN puts Eu's filled 4f levels too high, which narrows the gap of a compound of divalent Eu or closes it, and its volume can be 5% too small. It also binds trivalent Eu too weakly, by about 0.6 eV for each Eu atom beyond its usual error, in our test against measurement.", "Beside the open 4f shell of trivalent Ce, Eu or Yb, the gap in r²SCAN usually opens at the 4f levels, and was 4 to 8 times too narrow in our tests on five oxides.", "r²SCAN can choose the wrong magnetic order, or give one to a crystal that really has none."], "caution": "Some of these results are doubtful; see the notes after them.", "structure": {"cell": {"a": 9.317, "c": 5.79}, "sites": [["Eu", "2c", "1/3", "2/3", 0.25], ["Cl", "6h", 0.3876, 0.0945, 0.25], ["O", "6h", 0.0241, 0.4696, 0.25], ["O", "6h", 0.2134, 0.0176, 0.25], ["O", "12i", 0.2007, 0.7451, 0.5476]], "relaxed_in": "r²SCAN", "starting_structure": "a measured one from the Crystallography Open Database"}, "values": {"electron_mass_mₑ": 17, "electron_masses_by_direction_mₑ": {"in the ab plane": "over 50", "along c": 5.7}, "electron_density_of_states_mass_mₑ": 9.2, "effective_density_of_conduction_states_at_300_K_per_cm3": 7e+20, "conduction_bottom_at": "M", "distance_to_the_next_conduction_band_of_its_spin_eV": 0.0, "distance_to_the_conduction_bottom_of_the_other_spin_eV": 4.16, "hole_mass_mₑ": 26, "hole_masses_by_direction_mₑ": {"in the ab plane": 38, "along c": 16}, "hole_density_of_states_mass_mₑ": 12, "effective_density_of_valence_states_at_300_K_per_cm3": 9.9e+20, "valence_top_at": "M", "distance_to_the_next_valence_band_of_its_spin_eV": 0.0, "distance_to_the_valence_top_of_the_other_spin_eV": 0.06}, "ground_state": {"method": "r²SCAN", "program": "dft", "energy_above_hull_meV_per_atom": 124, "magnetic_order": "ferromagnetic", "kind_of_order_is_decided_in_this_method": false}, "notes_on_the_results": {"notes": ["Electrons, whose edge lies at M: 380 mₑ in the ab plane and 5.71 along c, with a harmonic mean of 16.6. Their density-of-states mass, that of one band with both spins which would hold as many carriers as all their valleys do, is 9.24 mₑ. At the edge's own wavevector, the next band of its spin lies 0.05 eV higher. Among the states within 0.1 eV of the edge, that vertical distance falls to zero. The other spin's edge lies about 4.16 eV higher.", "The gap of these bands, 0.16 eV, is well under HSE06's, 2.09, so their edges may be other states than the real ones, or have other shapes.", "The remaining notes are on the crystal's structure and ground state.", "Learned potentials relaxed some other structures of this formula and put them higher, and DFT didn't calculate them, so one may still be lower.", "Its Eu has a moment of about 6 μB, which marks it as trivalent, or nearly so. The real trivalent ion has no moment in its ground state, since its orbital moment, which is left out here, cancels its spin. r²SCAN also puts its one empty majority-spin 4f level at or just above the Fermi level, which closes any real gap or makes it far too narrow.", "The magnetic order is undecided, since the lowest states are too close to rank with confidence.", "A distortion to a lower symmetry shifts atoms by up to 0.02 Å, which is averaged out in the structure that is given."]}, "run_times": {"this_property": ["r²SCAN single point with band energies, 4 runs (32 atoms, 96 k-points, spin-polarised): from 43 s (bands at 39 k-points) to 2.6 min (bands at 320 k-points) on 16 vCPUs (AMD EPYC), summing to 6.8 min.", "BoltzTraP2, band interpolation and Boltzmann transport (32 atoms, 29 bands, 197 irreducible k-points): 6 s on 4 vCPUs (Intel Xeon).", "Together these used 1.8 vCPU-hours."]}}